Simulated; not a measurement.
{"formula": "Y2Ge2Bi", "space_group": "P4/mbm", "property": "orbital make-up of the electronic states", "method": {"name": "r²SCAN, with Löwdin's projections of the states", "program": "our DFT code", "known_error": "In our tests on 61 crystals, our DFT code and VASP agreed within 0.05 eV on a centre and 1 point on a share nine times in ten, but another choice of orbitals often changes a share by 10 to 60% of itself, and typically moves a centre by 0.1 eV, or by 0.3 for an early metal's d and 0.7 for a metal's p."}, "notes": ["Our DFT code projects the states on free atoms' orbitals, made orthogonal by Löwdin's method, and our own script averages over energy, so counts and shares are approximate.", "A shell's centre is the mean energy of the middle 80% of its filled states, over all its element's atoms, and its marks are the means around their 10% and 90% points. Its count includes its share of the bonds, so a formally empty shell has one too.", "Energies are from the Fermi level, and states are counted down to −17 eV. A shell may have gaps between its marks, so its centre is a mean and needn't be a level. Weight in a distant band can pull a mark far out, and the centre too.", "Densities of states are of both spins, and are converged to about 5%, except beside narrow peaks and in dips. Those at the Fermi level are averaged over about 0.1 eV, so beside a steep edge they take in its tail.", "The rest of the states lies in shells that aren't named, such as most elements' outer s, or in no orbital, as between the atoms. Most metals' empty p shells aren't projected on, so their neighbours' counts and shares take in part of that weight.", "The d shell of Y is wide enough to take in part of the neighbours' states, so its weight in the filled states and at the Fermi level can be too high.", "These states are calculated without spin–orbit coupling, which would split Bi 6p."], "structure": {"cell": {"a": 7.703, "c": 4.092}, "sites": [["Y", "4g", 0.1801, 0.6801, 0], ["Ge", "4h", 0.3849, 0.8849, 0.5], ["Bi", "2b", 0, 0, 0.5]], "relaxed_in": "r²SCAN", "starting_structure": "a calculated one from the Alexandria database"}, "values": {"filled_shells": {"Y 4d": {"electrons_per_atom": 2.1, "centre_eV": -2.69, "lower_mark_eV": null, "upper_mark_eV": -0.4}, "Ge 4s": {"electrons_per_atom": 1.4, "centre_eV": -8.77, "lower_mark_eV": -11.0, "upper_mark_eV": -4.2}, "Ge 4p": {"electrons_per_atom": 2.9, "centre_eV": -3.07, "lower_mark_eV": -6.8, "upper_mark_eV": -1.2}, "Bi 6s": {"electrons_per_atom": 1.8, "centre_eV": -11.19, "lower_mark_eV": -12.4, "upper_mark_eV": -4.2}, "Bi 6p": {"electrons_per_atom": 3.2, "centre_eV": -3.35, "lower_mark_eV": -6.6, "upper_mark_eV": -0.9}}, "states_at_the_fermi_level_per_eV_per_atom": 0.48, "mean_states_per_eV_per_atom_in_ranges_from_the_fermi_level": {"−1.5 to 0 eV": 0.37, "−0.3 to 0 eV": 0.51, "0 to 0.3 eV": 0.47, "0 to 1.5 eV": 0.7}, "shares_at_the_fermi_level_percent": {"Y 4d": 48, "Ge 4p": 24, "Bi 6p": 18, "Ge 4s": 4, "Bi 6s": 1, "the rest": 5}, "states_at_the_fermi_level_per_eV_per_atom_of_its_element": {"Y 4d": 0.57, "Ge 4s": 0.048, "Ge 4p": 0.28, "Bi 6s": 0.026, "Bi 6p": 0.43}}, "ground_state": {"method": "r²SCAN", "program": "our DFT code", "energy_above_hull_meV_per_atom": 133, "magnetic_order": "none"}, "notes_on_the_results": {"notes": ["Part of Y 4d lies far down, among the s bands, which pull its lower mark down to −8.5 eV, so that isn't given as a value.", "Within 1.5 eV of the Fermi level the density of states, per eV and atom and averaged over about 0.1 eV, is highest (0.98) at +0.65 eV. Within 1.5 eV of the Fermi level it is lowest (0.27) at −0.45 eV."]}, "run_times": {"this_property": ["Our DFT code, r²SCAN single point with density of states (10 atoms, 225 k-points, 1,296-point k-mesh for the density of states): 29 s on 16 vCPUs (Intel Xeon)."]}}